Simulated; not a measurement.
{"formula": "Ni17S18", "space_group": "R-3m", "property": "electric field gradients and quadrupole couplings", "method": {"name": "r²SCAN", "program": "our DFT code", "known_error": "In our tests on 74 crystals, none a known magnet or with a U, 83 quadrupole couplings lay typically 10% from the measured ones, but small ones can be far off, and in four salts with nearly degenerate d orbitals Fe's Mössbauer splittings were mostly 1.6 to 3 times too large."}, "notes": ["The gradients are for atoms at rest. Vzz is the tensor's principal value of largest size. A coupling is the size of eQVzz/h, for the isotope's tabulated quadrupole moment Q (Stone, IAEA, INDC(NDS)-0833, 2021). A site's number counts its element's sites in the structure's order.", "The gradients are those of the magnetic state, whose order, uneven filling of the orbitals or slight distortion can give a site a gradient or an asymmetry that the structure's symmetry forbids. Where it makes a site's atoms differ, the largest is given. An NQR line leaves out the hyperfine field of that order, which would split it.", "The remaining notes are on the crystal's structure and ground state.", "Without a U, r²SCAN can turn an insulating sulfide or selenide with moments into a metal, as r²SCAN did GaV₄S₈ in our tests, though most such metals had no gap in HSE06 either.", "r²SCAN can give a metal moments that are too large, or that the real one lacks, and can choose the wrong order."], "caution": "Some of these results are doubtful; see the notes after them.", "values": {"sites": {"Ni1": {"Vzz_1e21_V_per_m2": 0.69, "asymmetry": 0.0, "isotope": "61Ni", "quadrupole_coupling_size_MHz": 2.71, "highest_NQR_line_MHz": 1.35}, "Ni2": {"Vzz_1e21_V_per_m2": 0.21, "asymmetry": 0.0, "isotope": "61Ni", "quadrupole_coupling_size_MHz": 0.805, "highest_NQR_line_MHz": 0.403}, "Ni3": {"Vzz_1e21_V_per_m2": 0.55, "asymmetry": 0.0, "isotope": "61Ni", "quadrupole_coupling_size_MHz": 2.15, "highest_NQR_line_MHz": 1.08}, "Ni4": {"Vzz_1e21_V_per_m2": -1.87, "asymmetry": 0.3, "isotope": "61Ni", "quadrupole_coupling_size_MHz": 7.33, "highest_NQR_line_MHz": 3.72}, "Ni5": {"Vzz_1e21_V_per_m2": 0.37, "asymmetry": 0.41, "isotope": "61Ni", "quadrupole_coupling_size_MHz": 1.47, "highest_NQR_line_MHz": 0.754}, "S1": {"Vzz_1e21_V_per_m2": -3.05, "asymmetry": 0.2, "Vzz_axis": "along c", "isotope": "33S", "quadrupole_coupling_size_MHz": 5.12, "highest_NQR_line_MHz": 2.58}, "S2": {"Vzz_1e21_V_per_m2": -2.38, "asymmetry": 0.43, "Vzz_axis": "along c", "isotope": "33S", "quadrupole_coupling_size_MHz": 3.99, "highest_NQR_line_MHz": 2.06}, "S3": {"Vzz_1e21_V_per_m2": -4.41, "asymmetry": 0.63, "Vzz_axis": "at 67° to its shortest bond (to Ni)", "isotope": "33S", "quadrupole_coupling_size_MHz": 7.39, "highest_NQR_line_MHz": 3.93}}}, "structure": {"cell": {"a": 10.344, "c": 16.072}, "sites": [["Ni", "3a", 0, 0, 0], ["Ni", "6c", 0, 0, 0.172], ["Ni", "6c", 0, 0, 0.3455], ["Ni", "18f", 0.3293, 0, 0], ["Ni", "18g", 0.3275, 0, 0.5], ["S", "18h", 0.1095, 0.8905, 0.914], ["S", "18h", 0.1116, 0.8884, 0.2524], ["S", "18h", 0.1133, 0.8867, 0.5857]], "relaxed_in": "r²SCAN", "starting_structure": "a calculated one from the Materials Project"}, "ground_state": {"method": "r²SCAN", "program": "our DFT code", "energy_above_hull_meV_per_atom": 22, "magnetic_order": "ferrimagnetic"}, "notes_on_the_results": {"notes": ["By Löwdin's projections, S1's p orbital along the axis of Vzz holds 1.64 electrons, and the two across it 1.58 each on average; S2's p orbital along the axis of Vzz holds 1.63 electrons, and the two across it 1.59 each on average; S3's p orbital along the axis of Vzz holds 1.64 electrons, and the two across it 1.56 each on average. These counts move charge from anions to cations, so they compare only between sites with like neighbours, and to about 0.03 electron. In our tests an imbalance of under 0.2 electron followed the gradient poorly.", "The gradient at Ni1, Ni2, Ni3, Ni4 and Ni5 is less sure than the known error says. In our repeats of gradients over 0.3 × 10²¹ V/m² that passed our other checks, our DFT code's and VASP's sizes differed by over a quarter at 17 of 48 sites of Ni and 12 of 44 of Ir, against 4% of all others.", "At Ni1, Ni2, Ni3, Ni4 and Ni5, a coarser mesh of k-points may change the gradient by up to a quarter, or by 0.04 × 10²¹ V/m² where it is small.", "The remaining notes are on the crystal's structure and ground state.", "The ground state's Fermi level lies about 0.3 eV below a gap of about 0.4 eV, with 2 holes between them for every 35 atoms."]}, "run_times": {"this_property": ["Our DFT code, r²SCAN single point with electric field gradients, 2 runs (35 atoms, spin-polarised): 87 s (5×5×5 k-mesh) and 2.7 min (200 k-points) on 16 vCPUs (AMD EPYC).", "Our DFT code, r²SCAN single point (35 atoms, 500 k-points, spin-polarised): 5.0 min on 16 vCPUs (AMD EPYC).", "Together these used 2.4 vCPU-hours."]}}